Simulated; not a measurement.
{"formula": "YIrAl", "space_group": "Pnma", "property": "Bader charges", "method": {"name": "r²SCAN, with Bader's analysis of the density", "program": "our DFT code", "known_error": "In our tests on over 100 crystals, our DFT code's and VASP's mean charges of an element differed by 0.01 e in the median, and by about 0.3 e at most, in perchlorates, where our DFT code's match a calculation with all the electrons."}, "notes": ["A Bader charge is not an oxidation state: in a salt it's usually smaller, and in an alloy it also counts how the atoms share the space.", "Our own script averages the atoms' charges, and gives any maximum of the density on a bond between two like atoms of a non-metal or metalloid to those atoms.", "Electrons between the atoms, as in an electride, count as an atom's unless the density has a maximum there.", "The values leave out spin–orbit coupling."], "values": {"mean_charges_e": {"Y": 1.68, "Ir": -3.26, "Al": 1.58}, "mean_basin_volumes_Å3": {"Y": 14.7, "Ir": 33.9, "Al": 8.7}}, "structure": {"cell": {"a": 6.869, "b": 4.219, "c": 7.904}, "sites": [["Y", "4c", 0.0311, 0.25, 0.1794], ["Ir", "4c", 0.2701, 0.25, 0.8794], ["Al", "4c", 0.1387, 0.25, 0.5603]], "relaxed_in": "r²SCAN", "starting_structure": "a calculated one from the Materials Cloud three-dimensional crystals database, as copied in the data set Massive Atomic Diversity"}, "ground_state": {"method": "r²SCAN", "program": "our DFT code", "energy_above_hull_meV_per_atom": 0, "magnetic_order": "none"}, "run_times": {"this_property": ["Our DFT code, r²SCAN single point with Bader charges (12 atoms, 400 k-points): 13 s on 16 vCPUs (Intel Xeon)."]}}